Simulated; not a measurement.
{"formula": "Ni6Rh5Pt", "space_group": "Immm", "property": "orbital make-up of the electronic states", "method": {"name": "r²SCAN, with Löwdin's projections of the states", "program": "our DFT code", "known_error": "In our tests on 61 crystals, our DFT code and VASP agreed within 0.05 eV on a centre and 1 point on a share nine times in ten, but another choice of orbitals often changes a share by 10 to 60% of itself, and typically moves a centre by 0.1 eV, or by 0.3 for an early metal's d and 0.7 for a metal's p."}, "notes": ["Our DFT code projects the states on free atoms' orbitals, made orthogonal by Löwdin's method, and our own script averages over energy, so counts and shares are approximate.", "A shell's centre is the mean energy of the middle 80% of its filled states, over all its element's atoms, and its marks are the means around their 10% and 90% points. Its count includes its share of the bonds, so a formally empty shell has one too.", "Energies are from the Fermi level, and states are counted down to −12 eV. A shell may have gaps between its marks, so its centre is a mean and needn't be a level. Weight in a distant band can pull a mark far out, and the centre too.", "Densities of states are of both spins, and are converged to about 5%, except beside narrow peaks and in dips. Those at the Fermi level are averaged over about 0.1 eV, so beside a steep edge they take in its tail.", "The rest of the states lies in shells that aren't named, such as most elements' outer s, or in no orbital, as between the atoms. Most metals' empty p shells aren't projected on, so their neighbours' counts and shares take in part of that weight.", "These states are calculated without spin–orbit coupling, which would split Pt 5d.", "The remaining notes are on the crystal's structure and ground state.", "The magnetic orders were compared without spin–orbit coupling, which is strong on Rh, and can change which is lowest.", "r²SCAN can give a metal moments that are too large, or that the real one lacks, and can choose the wrong order."], "structure": {"cell": {"a": 3.723, "b": 7.249, "c": 11.176}, "sites": [["Ni", "4g", 0, 0.2488, 0], ["Ni", "8l", 0, 0.2506, 0.3328], ["Rh", "2b", 0, 0.5, 0.5], ["Rh", "4i", 0, 0, 0.1662], ["Rh", "4j", 0.5, 0, 0.33], ["Pt", "2c", 0.5, 0.5, 0]], "relaxed_in": "r²SCAN", "starting_structure": "a calculated one from the Alexandria database"}, "values": {"filled_shells": {"Ni 3d": {"electrons_per_atom": 8.7, "centre_eV": -2.29, "lower_mark_eV": -4.4, "upper_mark_eV": -0.7}, "Rh 4d": {"electrons_per_atom": 8.3, "centre_eV": -2.95, "lower_mark_eV": -5.3, "upper_mark_eV": -0.6}, "Pt 5d": {"electrons_per_atom": 9.0, "centre_eV": -3.82, "lower_mark_eV": -5.8, "upper_mark_eV": -1.0}}, "states_at_the_fermi_level_per_eV_per_atom": 1.04, "mean_states_per_eV_per_atom_in_ranges_from_the_fermi_level": {"−1.5 to 0 eV": 1.61, "−0.3 to 0 eV": 1.05, "0 to 0.3 eV": 1.16, "0 to 1.5 eV": 0.81}, "shares_at_the_fermi_level_percent": {"Ni 3d": 49, "Rh 4d": 38, "Pt 5d": 5, "the rest": 8}, "states_at_the_fermi_level_per_eV_per_atom_of_its_element": {"Ni 3d": 1.01, "Rh 4d": 0.95, "Pt 5d": 0.66}}, "ground_state": {"method": "r²SCAN", "program": "our DFT code", "energy_above_hull_meV_per_atom": 38, "magnetic_order": "ferromagnetic"}, "notes_on_the_results": {"notes": ["Within 1.5 eV of the Fermi level the density of states, per eV and atom and averaged over about 0.1 eV, is highest (2.26) at the lower end of that range. Within 1.5 eV of the Fermi level it is lowest (0.29) at the upper end of that range."]}, "run_times": {"this_property": ["Our DFT code, r²SCAN single point with density of states (12 atoms, 11×11×11 k-mesh, 20×20×20 k-mesh for the density of states, spin-polarised): 9.3 min on 16 vCPUs (Intel Xeon)."]}}